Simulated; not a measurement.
{"formula": "Sr2Pt4AlSi3", "space_group": "P-4m2", "property": "relaxed structure and formation energy", "method": {"name": "r²SCAN", "program": "our DFT code", "known_error": "On alloys and other crystals with few anions or none in our tests, it missed measured formation enthalpies by 0.05 eV per atom and volumes by 1.5% on average. Its competing phases and elements may have used any of our builds. Put on one zero, their energies agreed within 0.13 meV per atom in nine of ten, but about one magnetic run in fifty ended in another state."}, "notes": ["A learned potential took the relaxation's first steps, and DFT finished it. No distortion of lower symmetry was looked for, except any that an order of spins or orbitals brings, so the crystal may be unstable against one.", "The values with spin–orbit coupling rest on a further run, with no atom moved. All the others leave it out. In our tests on six compounds, our DFT code and VASP differed by 0.01 eV per atom on average in the coupling's effect on the formation energy.", "The hull is built from a list of measured and predicted phases of these elements, in the same method. Most of those were relaxed by a learned potential and then loosely by DFT, which in a few left the potential's cell as it was.", "In our tests the cohesive energies of 22 transition metals missed by 0.4 eV per atom on average, and a compound carries its elements' errors in proportion.", "The states at the Fermi level are averaged over about 0.1 eV.", "A label such as Pt1 counts that element's sites, in the structure's order.", "The formation energy is relative to fcc Sr (ferromagnetic in r²SCAN, unlike the real metal; the moments lower that metal by about 8 meV per Sr atom), fcc Pt, fcc Al and diamond Si.", "Our list of phases has no other structure of this formula, so none was compared."], "structure": {"cell": {"a": 4.293, "c": 10.08}, "sites": [["Sr", "2g", 0, 0.5, 0.25], ["Pt", "1a", 0, 0, 0], ["Pt", "1b", 0.5, 0.5, 0], ["Pt", "2g", 0, 0.5, 0.6307], ["Al", "1c", 0.5, 0.5, 0.5], ["Si", "1d", 0, 0, 0.5], ["Si", "2g", 0, 0.5, 0.8753]], "relaxed_in": "r²SCAN", "before_relaxation": {"source": "a calculated one from the Alexandria database", "space_group": "P-4m2", "cell": {"a": 4.301, "c": 10.205}, "sites": [["Sr", "2g", 0, 0.5, 0.2504], ["Pt", "1a", 0, 0, 0], ["Pt", "1b", 0.5, 0.5, 0], ["Pt", "2g", 0, 0.5, 0.6306], ["Al", "1c", 0.5, 0.5, 0.5], ["Si", "1d", 0, 0, 0.5], ["Si", "2g", 0, 0.5, 0.8736]]}}, "values": {"formation_energy_eV_per_atom": -1.005, "energy_above_hull_meV_per_atom": 47, "cohesive_energy_eV_per_atom": 5.4, "band_gap_eV": 0.0, "states_at_fermi_level_per_eV_per_atom": 0.51, "unenhanced_sommerfeld_coefficient_mJ_per_K2_per_mol_of_atoms": 1.2, "density_g_per_cm3": 9.53, "volume_Å3_per_atom": 18.58, "magnetic_order": "none", "formation_energy_with_spin_orbit_eV_per_atom": -0.989, "band_gap_with_spin_orbit_eV": 0.0, "states_at_fermi_level_with_spin_orbit_per_eV_per_atom": 0.54, "dimensions_of_bonding": 3, "is_polar": false, "nearest_neighbours_Å": {"Pt–Si": 2.47, "Pt–Al": 2.52, "Sr–Pt": 3.27}, "neighbours": {"Sr": "8 Pt (4 at 3.27 and 4 at 3.31 Å), 6 Si (4 at 3.29 and 2 at 3.31 Å) and 2 Al at 3.31 Å [1 more Si at 3.78 Å]", "Pt1 and Pt2": "4 Si at 2.49 Å, 4 Pt at 3.04 Å and 4 Sr at 3.31 Å", "Pt3": "3 Si (1 at 2.47 and 2 at 2.52 Å), 2 Al at 2.52 Å and 4 Sr at 3.27 Å", "Al": "4 Pt at 2.52 Å, 4 Si at 3.04 Å and 4 Sr at 3.31 Å", "Si1": "4 Pt at 2.52 Å, 4 Al at 3.04 Å and 4 Sr at 3.31 Å [distorted cuboctahedron]", "Si2": "5 Pt (1 at 2.47 and 4 at 2.49 Å) and 4 Sr at 3.29 Å [1 more Sr at 3.78 Å]"}, "shortest_distances_of_other_pairs_Å": {"Si–Si": 3.94}, "lowest_mixture_of_other_formulas": [{"formula": "SrPt2Si2", "space_group": "C2/c", "share_of_atoms": 0.5, "formation_energy_eV_per_atom": -1.004, "structure_is_from": "our own calculations"}, {"formula": "SrPtSi", "space_group": "P2_13", "share_of_atoms": 0.3, "formation_energy_eV_per_atom": -1.095, "structure_is_from": "the Materials Project"}, {"formula": "PtAl", "space_group": "P2_13", "share_of_atoms": 0.2, "formation_energy_eV_per_atom": -1.11, "structure_is_from": "the Materials Project"}], "energy_above_that_mixture_meV_per_atom": 47}, "notes_on_the_results": {"notes": ["No lower state came from starting with parallel or opposed spins."]}, "run_times": {"relaxation_and_ground_state": ["The learned potential PET-MAD, first guess at the structure, which DFT may not use (10 atoms): 11 s on 4 vCPUs (Intel Xeon).", "Our DFT code, r²SCAN single point, 9 runs (10 atoms): from 11 s (196 k-points, light settings) to 21 s (486 k-points) on 4 vCPUs (AMD EPYC), summing to 2.2 min.", "Our DFT code, r²SCAN single point, 3 runs (20 atoms, spin-polarised, light settings): from 16 s (98 k-points) to 21 s (128 k-points) on 16 vCPUs (AMD EPYC), summing to 53 s.", "Our DFT code, r²SCAN relaxation (10 atoms, 196 k-points, 5 steps): 22 s on 4 vCPUs (AMD EPYC).", "Our DFT code, r²SCAN single point with band energies (10 atoms, 256 k-points, bands at 126 k-points): 14 s on 16 vCPUs (AMD EPYC).", "Our DFT code, r²SCAN single point with density of states (10 atoms, 147 k-points, 1,176-point k-mesh for the density of states): 23 s on 4 vCPUs (AMD EPYC).", "Our DFT code, r²SCAN+SOC single point with density of states (10 atoms, 147 k-points, 1,176-point k-mesh for the density of states): 28 s on 16 vCPUs (AMD EPYC).", "Together these used 38 vCPU-minutes."]}}